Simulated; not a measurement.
{"formula": "SrYCr2O8", "space_group": "F222", "property": "magnetic ground state among collinear orders", "method": {"name": "r²SCAN+U (U = 1 eV on Cr)", "program": "dft", "known_error": "On oxides and halides with a U in our tests, it told rightly whether a magnet has a net moment or is an antiferromagnet in 158 of 184, missed measured ordered moments by 0.3 μB on average, and gave an order to 10 of 11 that really have none. Its competing phases and elements may have used any of our builds. Put on one zero, their energies agreed within 0.13 meV per atom in nine of ten, but about one magnetic run in fifty ended in another state."}, "notes": ["The moments are spins alone, and a site's is that within a sphere whose radius is about 0.4 of its atom's shortest bond.", "A label such as Cr1 counts that element's sites, in the structure's order.", "With a U, an order of the d orbitals can distort a crystal far more than it really does."], "caution": "Some of these results are doubtful; see the notes after them.", "values": {"magnetic_order": "ferromagnetic", "kind_of_order_is_decided_in_this_method": false, "net_moment_μB_per_formula_unit": 1.0, "magnetisation_T": 0.069, "site_moments_μB": {"Cr1": 0.74, "Cr2": 0.08}, "list_of_orders": [{"order": "parallel spins", "energy_meV_per_magnetic_atom": 0}, {"order": "spins opposed in half of the Cr1–Cr1 pairs at 6.02 Å, half at 6.07 Å and none at 7.28 Å", "energy_meV_per_magnetic_atom": 0.5}, {"order": "spins opposed in half of the Cr1–Cr1 pairs at 6.02 Å, half at 6.07 Å and half at 7.28 Å", "energy_meV_per_magnetic_atom": 1.1}, {"order": "spins opposed in none of the Cr1–Cr1 pairs at 6.02 Å, all at 6.07 Å and all at 7.28 Å", "energy_meV_per_magnetic_atom": 2.4}, {"order": "spins opposed in all of the Cr1–Cr1 pairs at 6.02 Å, all at 6.07 Å and none at 7.28 Å", "energy_meV_per_magnetic_atom": 3.2}]}, "structure": {"cell": {"a": 6.352, "b": 10.223, "c": 10.354}, "sites": [["Sr", "4a", 0, 0, 0], ["Y", "4c", 0.25, 0.25, 0.25], ["Cr", "4b", 0, 0, 0.5], ["Cr", "4d", 0.25, 0.25, 0.75], ["O", "16k", 0.0855, 0.1632, 0.8364], ["O", "16k", 0.158, 0.0928, 0.404]], "relaxed_in": "r²SCAN+U (U = 1 eV on Cr)", "starting_structure": "a calculated one from the Alexandria database"}, "ground_state": {"method": "r²SCAN+U", "program": "dft", "energy_above_hull_meV_per_atom": 54}, "notes_on_the_results": {"notes": ["By their coarse meshes of k-points, the list's energies can be several meV off.", "The crystal's structure is within 0.1 Å of space group I-4m2.", "The crystal's relaxation began in space group I-4m2 with 12 atoms in the primitive cell, and didn't keep that symmetry.", "The magnetic order is undecided, since the lowest states are too close to rank with confidence. One of them has opposed spins and no net moment, and the values are for another.", "This is the lowest state found from 15 collinear starts. The list's distances and energies, per magnetic atom, are from rougher runs with fewer k-points, on the structure relaxed from parallel spins. With the two compared states relaxed and with the full k-points, the best other state of short period (spins opposed in half of the pairs at 6.02 Å, half at 6.07 Å and half at 7.28 Å) lies 1.0 meV per magnetic atom higher. An order that turns over less often, as with two layers up and two down, or unevenly, as with one spin in four, lies closer to parallel spins, at +0.4 meV per magnetic atom with the full k-points, but isn't counted as the best other state. The list leaves out further states, from +3.7 up. The atoms that count as magnetic here are half of the Cr.", "The electrons with a U may settle in several states, and this is the lowest that a search found in this cell. The orbitals with a U have less symmetry than the starting structure, and the atoms were free to follow.", "In our tests on oxides of tetravalent or pentavalent Cr, so narrow a gap in r²SCAN with a U was typically a quarter of HSE06's. So it may be several times too narrow, though the only one that we could set against measurement was too wide."]}}